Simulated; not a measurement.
{"formula": "V2O3", "space_group": "C2/c", "property": "electric field gradients and quadrupole couplings", "method": {"name": "r²SCAN+U (U = 1 eV on V)", "program": "dft", "known_error": "In our tests on 74 crystals, none a known magnet or with a U, 83 quadrupole couplings lay typically 10% from the measured ones, but small ones can be far off, and in four salts with nearly degenerate d orbitals Fe's Mössbauer splittings were mostly 1.6 to 3 times too large."}, "notes": ["The gradients are for atoms at rest. Vzz is the tensor's principal value of largest size. A coupling is the size of eQVzz/h, for the isotope's tabulated quadrupole moment Q (Stone, IAEA, INDC(NDS)-0833, 2021). A site's number counts its element's sites in the structure's order.", "The gradients are those of the magnetic state, whose order, uneven filling of the orbitals or slight distortion can give a site a gradient or an asymmetry that the structure's symmetry forbids. Where it makes a site's atoms differ, the largest is given. An NQR line leaves out the hyperfine field of that order, which would split it.", "The remaining notes are on the crystal's structure and ground state.", "In our tests on oxides, the gap in r²SCAN with a U missed measured ones by 0.5 eV on average, and was about as often too wide as too narrow.", "r²SCAN+U can choose the wrong magnetic order, or give one to a crystal that really has none.", "With a U, an order of the d orbitals can distort a crystal far more than it really does."], "caution": "Some of these results are doubtful; see the notes after them.", "structure": {"cell": {"a": 8.631, "b": 5.074, "c": 5.545, "beta": 123.34}, "sites": [["V", "8f", 0.0955, 0.2469, 0.0482], ["O", "4e", 0, 0.0696, 0.25], ["O", "8f", 0.1527, 0.4, 0.7579]], "relaxed_in": "r²SCAN+U (U = 1 eV on V)", "starting_structure": "a measured one from the Crystallography Open Database"}, "values": {"sites": {"V": {"Vzz_1e21_V_per_m2": -6.27, "asymmetry": 0.55, "Vzz_axis": "at 74° to its shortest bond (to O)", "isotope": "51V", "quadrupole_coupling_size_MHz": 7.89, "highest_NQR_line_MHz": 1.64}, "O1": {"Vzz_1e21_V_per_m2": -2.32, "asymmetry": 0.87, "isotope": "17O", "quadrupole_coupling_size_MHz": 1.44, "highest_NQR_line_MHz": 0.388}, "O2": {"Vzz_1e21_V_per_m2": -3.93, "asymmetry": 0.27, "isotope": "17O", "quadrupole_coupling_size_MHz": 2.43, "highest_NQR_line_MHz": 0.72}}}, "ground_state": {"method": "r²SCAN+U", "program": "dft", "energy_above_hull_meV_per_atom": 0, "magnetic_order": "antiferromagnetic", "kind_of_order_is_decided_in_this_method": false}, "notes_on_the_results": {"notes": ["By Löwdin's projections, V's d orbitals hold 3.30 electrons, and dxy + dx²−y² − (dxz + dyz)/2 − dz² is −0.58, with z along the axis of Vzz. These counts move charge from anions to cations, so they compare only between sites with like neighbours, and to about 0.03 electron. A positive imbalance makes Vzz more positive, but uneven p orbitals, which aren't counted, often outweigh it.", "Where the asymmetry is near 1, Vzz's sign and axis say little.", "The remaining notes are on the crystal's structure and ground state.", "The crystal's relaxation began in space group R-3c with 10 atoms in the primitive cell, and didn't keep that symmetry.", "The magnetic order is undecided, since the states that were compared may fill their orbitals differently.", "Against the structure on which the magnetic orders were first compared, the lowest one's relaxation strains the crystal by up to 2.5% and shifts atoms by up to 0.07 Å.", "The electrons with a U may settle in several states, and this is the lowest that a search found in this cell."]}, "run_times": {"this_property": ["r²SCAN+U single point with electric field gradients (20 atoms, 200 k-points, spin-polarised): 31 s on 16 vCPUs (AMD EPYC).", "r²SCAN+U single point (20 atoms, 200 k-points, spin-polarised): 31 s on 16 vCPUs (AMD EPYC).", "Together these used 17 vCPU-minutes."]}}